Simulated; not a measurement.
{"formula": "CdAs2O6", "space_group": "P-31m", "property": "orbital make-up of the electronic states", "method": {"name": "r²SCAN, with Löwdin's projections of the states", "program": "our DFT code", "known_error": "In our tests on 61 crystals, our DFT code and VASP agreed within 0.05 eV on a centre and 1 point on a share nine times in ten, but another choice of orbitals often changes a share by 10 to 60% of itself, and typically moves a centre by 0.1 eV, or by 0.3 for an early metal's d and 0.7 for a metal's p."}, "notes": ["Our DFT code projects the states on free atoms' orbitals, made orthogonal by Löwdin's method, and our own script averages over energy, so counts and shares are approximate.", "A shell's centre is the mean energy of the middle 80% of its filled states, over all its element's atoms, and its marks are the means around their 10% and 90% points. Its count includes its share of the bonds, so a formally empty shell has one too.", "What a shell has below the lowest energy that is counted, as in the 2s bands of N, O and F, is left out, so its count can be short.", "In our tests against measurement (in arXiv:1505.05245 and arXiv:2007.11150), r²SCAN put the d states of Zn and Cd 1.6 to 3.2 eV too high.", "Energies are from the valence-band top, and states are counted down to −12 eV, or −17 for Cd 4d and As 4s. A shell may have gaps between its marks, so its centre is a mean and needn't be a level. Weight in a distant band can pull a mark far out, and the centre too.", "The shares of the highest filled and the lowest empty state are means over any states that are degenerate with them. Those within 0.3 eV can differ, since a flatter band nearby can outweigh that state.", "The remaining notes are on the crystal's structure and ground state.", "The gap in r²SCAN is typically 20 to 30% too narrow, by our tests."], "caution": "Some of these results are doubtful; see the notes after them.", "values": {"filled_shells": {"Cd 4d": {"electrons_per_atom": 9.9, "centre_eV": -5.46, "lower_mark_eV": -6.4, "upper_mark_eV": -3.7}, "As 4s": {"electrons_per_atom": 0.7, "centre_eV": -9.36, "lower_mark_eV": -11.1, "upper_mark_eV": -6.9}, "As 4p": {"electrons_per_atom": 1.2, "centre_eV": -5.17, "lower_mark_eV": -6.8, "upper_mark_eV": -3.0}, "O 2p": {"electrons_per_atom": 5.0, "centre_eV": -2.46, "lower_mark_eV": -6.7, "upper_mark_eV": -0.3}}, "shares_within_0.3_eV_of_the_valence_band_top_percent": {"O 2p": 94, "Cd 4d": 4, "the rest": 2}, "shares_within_0.3_eV_of_the_conduction_band_bottom_percent": {"As 4s": 28, "O 2p": 13, "the rest": 58}, "shares_of_the_highest_filled_state_percent": {"O 2p": 90, "Cd 4d": 7, "As 4p": 1, "the rest": 2}, "shares_of_the_lowest_empty_state_percent": {"As 4s": 28, "O 2p": 9, "the rest": 62}}, "structure": {"cell": {"a": 4.845, "c": 4.903}, "sites": [["Cd", "1a", 0, 0, 0], ["As", "2d", "1/3", "2/3", 0.5], ["O", "6k", 0.3757, 0, 0.2915]], "relaxed_in": "r²SCAN", "starting_structure": "a measured one from the Crystallography Open Database"}, "ground_state": {"method": "r²SCAN", "program": "our DFT code", "energy_above_hull_meV_per_atom": 0, "magnetic_order": "none"}, "notes_on_the_results": {"notes": ["The rest of the states lies in shells that aren't named, such as most elements' outer s, or in no orbital, as between the atoms. At the conduction-band bottom it is so large that the named shells are a poor description. Most metals' empty p shells aren't projected on, so their neighbours' counts and shares take in part of that weight."]}, "run_times": {"this_property": ["Our DFT code, r²SCAN single point with density of states (9 atoms, 180 k-points, 2,028-point k-mesh for the density of states): 8 s on 16 vCPUs (AMD EPYC)."]}}